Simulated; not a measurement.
{"fragment": "CH3CC", "formula": "C3H3", "face": "NiAl(110)", "about": "Part of a network of reactions for the thermal atomic layer deposition of NiAl on itself. The slab was cut from the crystal at rev-vdW-DF2's lattice (a = 2.881 Å), and is 6.2 Å thick, with its lowest 50% of atoms held and Al and Ni outermost. In rev-vdW-DF2 it had the lowest surface energy of 8 endings of 5 low-index faces that aren't polar, each in its smallest cell, at chemical potentials midway between those of the film's equilibria with its two neighbouring solids. In rev-vdW-DF2's tests of this slab with Cl, CO and an adatom, a finer k-mesh than the energies' moved an energy of adsorption by up to 0.02 eV (1.2%), a wider cell (where the site was the same) by 0.01 eV (1.1%), and more held layers by 0.04 eV (2.9%), where the percentages are of those energies' mean size.", "method": "Plane-wave PAW DFT. rev-vdW-DF2 made the structures and vibrations, from starts that learned potentials proposed, and r²SCAN+rVV10, optB88-vdW and RPBE are single points on those structures. optB88-vdW is close kin to rev-vdW-DF2, so their agreement shows little, and RPBE has no dispersion, so it binds large fragments too weakly. A star marks what is adsorbed. Each fragment is alone in its cell on a clean face, where a film that grows is crowded and rough. Energies are electronic, with no zero-point energy unless they say so. The slab is Al32Ni32, with its lowest 32 atoms held, in a cell of 0.94 nm² by 22.5 Å, with a dipole correction. Its k-mesh is 2×2 shifted for structures and 3×3 for energies, which are extrapolated from a Gaussian smearing of 0.2 eV. Each energy had a search for lower electronic states. rev-vdW-DF2's also tested for a magnet, and the other methods have spin only where it found one. Free molecules and solids were relaxed in rev-vdW-DF2 too, in cells and meshes of their own, and each method has one cutoff for them and the slab. Atoms count as bonded within 1.22 times the sum of their covalent radii plus 0.1 Å, and hollows of different stacking aren't told apart. Wavenumbers are with the slab held still, so by the reduced mass the stretch of a bond to one of its atoms is too low, by up to about half where that atom is much the lighter.", "search": "The learned potential PET-MAD relaxed 48 starts, which were made by docking it at random sites. It then tried 32 changes to the lowest. Another learned potential relaxed 96 more starts. DFT relaxed 4 of the proposed structures.", "known_errors": ["Against 9 binding energies of H, O and small molecules on Ru, Rh and Ir, derived from measurements, the mean absolute error was 0.33 eV (29% of the mean size) in rev-vdW-DF2, 0.49 (43%) in r²SCAN+rVV10, 0.33 (29%) in optB88-vdW and 0.29 (25%) in RPBE. In rev-vdW-DF2, all of them were too strong. RPBE's error is mostly that of NH₃ and two alkanes, which it binds too weakly or not at all. In rev-vdW-DF2, 7 differences between them of over 0.2 eV (0.61 on average) were 25% off, and 100% had the right sign. So rev-vdW-DF2 missed our pass mark (0.2 eV and 25%, with differences under 50% off and 85% right in sign). Trends between faces are barely tested. No measured case had a halogen, a precursor or a large ligand, or was on Mo or a compound.", "A random 75 early fragments were searched again, about three times as hard and from another seed. In rev-vdW-DF2 that found a state over 0.1 eV lower (3% of a mean formation energy) in 6 of them, by at most 0.8 eV. The larger ones among them had had about 50 to 65 starts on PET-MAD, where later ones have 112."], "formation_energy_eV": {"reaction": "3 CH4(g) → CH3CC* + 4.5 H2(g)", "rev-vdW-DF2": 3.53, "r²SCAN+rVV10": 3.8, "optB88-vdW": 3.5, "RPBE": 4.51, "range": "1.01 eV, 26% of their mean size (0.30 eV without RPBE)", "signs": "agree"}, "in_rev-vdW-DF2": {"bonded": "C to 1 Al and 2 Ni; C to 1 Al and 1 Ni", "bonds_to_the_slab_Å": {"C1–Ni(s)": [1.93, 1.99], "C1–Al(s)": [1.98], "C2–Al(s)": [2.03], "C2–Ni(s)": [2.15]}, "own_bonds_Å": {"C1–C2": 1.36, "C2–C3": 1.5, "C3–H4": 1.1, "C3–H5": 1.1, "C3–H6": 1.1}, "bader_charge_e": -1.48, "bader_charges_e": {"C1": -0.96, "C2": -0.64, "C3": 0.05, "H4": 0.02, "H5": 0.03, "H6": 0.01}, "work_function_eV": {"clean": 4.89, "with_it": 4.51}, "d_band_centre_of_the_bonded_atoms_when_clean_eV": -1.53, "largest_move_of_a_slab_atom_Å": 0.28, "wavenumbers_cm-1": "90 137 159 255 283 326 454 509 917 964 1026 1337 1410 1422 1438 2923 2979 3007", "poses_and_their_eV_above_it_on_the_structures_mesh": [["C to 1 Al and 2 Ni; C to 1 Al and 1 Ni", 0.0], ["C to 1 Al and 2 Ni (×2)", 0.0]], "structure_Å": "C1 0.00 0.00 0.85; C2 -1.18 0.20 1.49; C3 -1.56 -0.03 2.92; H4 -1.09 -0.95 3.31; H5 -1.20 0.82 3.54; H6 -2.65 -0.09 3.05; Al(s) 1.46 -1.05 0.03; Ni(s) -1.22 -1.26 -0.09; Ni(s) 0.71 1.53 -0.08; Al(s) -2.02 1.39 0.06"}, "run_times": ["a search for a fragment's poses with the learned potential PET-MAD (70 atoms): 144 s on 16 vCPUs (AMD EPYC).", "relaxations with a learned potential, and not DFT (70 atoms): 11 s on one shared H100.", "rev-vdW-DF2 relaxation of a slab, 5 runs (64 to 70 atoms): 23 to 141 s each on 16 vCPUs (AMD EPYC).", "rev-vdW-DF2 single point on a slab, with a search for lower electronic states, 4 runs (64 to 70 atoms): 11 to 148 s each on 16 vCPUs (AMD EPYC).", "r²SCAN+rVV10 single point on a slab, with a search for lower electronic states, 2 runs (64 to 70 atoms): 71 to 76 s each on 16 vCPUs (AMD EPYC).", "optB88-vdW single point on a slab, with a search for lower electronic states, 2 runs (64 to 70 atoms): 18 to 25 s each on 16 vCPUs (AMD EPYC).", "RPBE single point on a slab, with a search for lower electronic states, 2 runs (64 to 70 atoms): 17 to 25 s each on 16 vCPUs (AMD EPYC).", "rev-vdW-DF2 force constants of an adsorbate by finite differences in the DFT code (70 atoms): 303 s on 16 vCPUs (AMD EPYC)."]}